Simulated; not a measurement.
{"formula": "Sr2Bi2Ti2OF2", "space_group": "I4/mmm", "property": "magnetic moments under pressure", "method": {"name": "r²SCAN, from cells of slightly less and more volume with the shape and atoms relaxed, at 0 K", "program": "dft", "known_error": "In our tests of r²SCAN on three strongly magnetic metals, the net moment's fall with pressure was within 12% of the measured one in two of them, but three times too small in YFe₂, and in 29 crystals whose d ln m/d ln V was 1 or more, another meta-GGA found no magnetic order in half, and typically differed by a factor of two in the rest."}, "notes": ["The values leave out spin–orbit coupling.", "The remaining notes are on the crystal's structure and ground state.", "Without a U, r²SCAN can turn an insulating oxide or halide with moments into a metal.", "r²SCAN can give a metal moments that are too large, or that the real one lacks, and can choose the wrong order."], "caution": "The crystal's structure or ground state is in some doubt; see the notes after the results.", "structure": {"cell": {"a": 4.135, "c": 21.483}, "sites": [["Sr", "4e", 0, 0, 0.1856], ["Bi", "4e", 0, 0, 0.4022], ["Ti", "4c", 0, 0.5, 0], ["O", "2a", 0, 0, 0], ["F", "4d", 0, 0.5, 0.25]], "relaxed_in": "r²SCAN", "starting_structure": "a calculated one from the Materials Project"}, "values": {"log_moment_slope_with_log_volume": 1.34, "hydrostatic_bulk_modulus_GPa": 64.4}, "ground_state": {"method": "r²SCAN", "program": "dft", "energy_above_hull_meV_per_atom": 0, "magnetic_order": "antiferromagnetic"}, "notes_on_the_results": {"notes": ["With 2% less and more volume (steps of 0.02 in ln V), and the shape and atoms relaxed, in the same magnetic order, the pressure changes by +1.34 and −1.23 GPa, which is a bulk modulus of 64.4 GPa. Each 1% of volume changes a by 0.19% and c by 0.61%.", "The integral of the spin density's size, which is 0.20 μB per atom, changes by −2.69% when squeezed and by +2.68% when stretched, so d ln m/d ln V is 1.34.", "The remaining notes are on the crystal's structure and ground state.", "In its magnetic order, a distortion strains the crystal by up to 0.8% and shifts atoms by up to 0.06 Å, which is averaged out in the structure that is given.", "Spin–orbit coupling takes the ground state's density of states at the Fermi level from 0.06 to 0.01 per eV per atom."]}, "run_times": {"this_property": ["r²SCAN relaxation in a fixed cell, 7 runs (18 atoms, 240 k-points, spin-polarised): from 2.0 min (4 steps) to 3.3 min (5 steps) on 16 vCPUs (AMD EPYC), summing to 18 min."]}}